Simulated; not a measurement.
{"formula": "Ba6AuP2", "space_group": "C2/m", "property": "magnetic ground state among collinear orders", "method": {"name": "r²SCAN+rVV10", "program": "dft", "known_error": "On metals with no moment on V to Ni or in an f shell in our tests, it told rightly whether a magnet has a net moment or is an antiferromagnet in 4 of 7, gave moments to 7 of 18 that have no magnetic order, and made weak magnets' moments several times too large. Its competing phases and elements may have used any of our builds. Put on one zero, their energies agreed within 0.13 meV per atom in nine of ten, but about one magnetic run in fifty ended in another state."}, "notes": ["The moments are spins alone, and a site's is that within a sphere whose radius is about 0.4 of its atom's shortest bond.", "The values leave out spin–orbit coupling.", "r²SCAN+rVV10 can give a metal moments that are too large, or that the real one lacks, and can choose the wrong order."], "caution": "Some of these results are doubtful; see the notes after them.", "values": {"magnetic_order": "antiferromagnetic", "kind_of_order_is_decided_in_this_method": true, "net_moment_μB_per_formula_unit": 0.0, "site_moments_μB": {"Au": [0.06, -0.06]}, "list_of_orders": [{"order": "the ground state's order", "energy_meV_per_magnetic_atom": -23}, {"order": "parallel spins", "energy_meV_per_magnetic_atom": 0}, {"order": "no moments", "energy_meV_per_magnetic_atom": 118}]}, "structure": {"cell": {"a": 20.523, "b": 4.665, "c": 9.277, "beta": 102.93}, "sites": [["Ba", "4i", 0.1624, 0, 0.1035], ["Ba", "4i", 0.1745, 0, 0.5766], ["Ba", "4i", 0.4915, 0, 0.7466], ["Au", "2a", 0, 0, 0], ["P", "4i", 0.3347, 0, 0.6603]], "relaxed_in": "r²SCAN+rVV10", "starting_structure": "a calculated one from the Alexandria database"}, "ground_state": {"method": "r²SCAN+rVV10", "program": "dft", "energy_above_hull_meV_per_atom": 47}, "notes_on_the_results": {"notes": ["By their coarse meshes of k-points, the list's energies can be several meV off.", "Spins are parallel out to 10.38 Å, and opposed in all of the Au–Au pairs at 10.52 Å and in all at 12.42 Å. The spins form alternating (100) layers, 10.0 Å apart.", "This is the lowest state found from six collinear starts. The list's distances and energies, per Au, are from rougher runs with fewer k-points, on the structure relaxed from parallel spins. With the two compared states relaxed and with the full k-points, this state lies 28 meV per Au below parallel spins. Most of the moment lies outside the spheres of the atoms that count as magnetic, so these energies aren't couplings between those atoms' spins."]}}